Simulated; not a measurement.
{"formula": "Sm(SeO3)Cl", "space_group": "Pnma", "property": "point defect", "of": {"defect": "interstitial H"}, "method": {"name": "HSE06 supercell at one k-point, with the atoms held where r²SCAN left them after a search in PBEsol, and corrected for its size", "program": "VASP 6.6.1, with our DFT code for the band gap and the permittivities, and pydefect 0.10.1 for the correction"}, "notes": ["Charges from +1 to −1 were calculated, in a supercell of 48 atoms whose images lie 10.2 Å apart. There, at one mean-value k-point, away from Γ, VASP relaxed 13 defect structures with PBEsol, and then, with r²SCAN, the best at each charge that the defect held. A relaxation stops, often at its first step in the second functional, once it is predicted to gain under 4 meV more in the first or 8 meV in the second, and that gain is counted. One that runs out of steps may have up to 50 meV left. The size correction (after Kumagai and Oba) uses a static permittivity of 7.7 to 9.0 by axis.", "Only its likeliest places were calculated, so a lower one may have been missed. Only the nearest neighbours are listed, so longer bonds may be left out.", "The remaining notes are on the crystal's structure and ground state.", "Sm is calculated as trivalent, with its 4f electrons held in the core, so their moment and levels are left out. Its PAW file is pslibrary's, regenerated with an added f projector that was set by agreement with VASP.", "Sm's empty 4f level may really lie below the conduction band, and narrow the gap.", "The gap in r²SCAN is usually too narrow, unless a real 4f level lies inside it."], "caution": "Some of these results are doubtful; see the notes after them.", "values": {"host_band_gap_eV": 6.04, "stable_charges": [1, 0, -1], "transition_levels": [{"charges": "+1/0", "above_valence_band_eV": 3.53, "below_conduction_band_eV": 2.51}, {"charges": "0/-1", "above_valence_band_eV": 3.9, "below_conduction_band_eV": 2.14}]}, "structure": {"cell": {"a": 7.38, "b": 7.104, "c": 8.974}, "sites": [["Sm", "4c", 0.1087, 0.25, 0.0382], ["Se", "4c", 0.213, 0.25, 0.6308], ["Cl", "4c", 0.4438, 0.25, 0.1823], ["O", "4c", 0.2519, 0.25, 0.8145], ["O", "8d", 0.143, 0.5754, 0.0688]], "relaxed_in": "r²SCAN", "starting_structure": "a calculated one from the Materials Project"}, "ground_state": {"method": "r²SCAN", "program": "our DFT code", "energy_above_hull_meV_per_atom": 0, "magnetic_order_without_4f_moments": "none"}, "notes_on_the_results": {"notes": ["VASP then ran HSE06 on three of the defect's structures and on the perfect cell, with the atoms held. Those are the states that were stable in r²SCAN or might become so, and the hybrid hasn't tested any other charge. The valence-band top is the perfect cell's highest level, moved by r²SCAN's step from its k-point to the true top, and the gap of 6.0 eV is HSE06's by our DFT code. The 4f electrons of Sm are held in the core, so any band edge, level or trapping that they would bring is left out.", "As the Fermi level rises through the gap, the defect's charge goes from +1 to 0, then −1. (+1/0) lies 3.53 eV above the valence-band top and 2.51 eV below the conduction-band bottom. (0/−1) lies 3.90 eV above the valence-band top and 2.14 eV below the conduction-band bottom.", "Counting from the valence-band top, the study from r²SCAN's energies, in the same gap, has (+1/0) at 3.51 eV; (0/−1) at 3.80 eV.", "At a charge of +1, it has 1 O at 0.99 Å. At a charge of 0, with one unpaired electron and 61% of the atoms' spin on one Se, it has 1 O at 0.97 Å. At a charge of −1, it has 1 Se at 1.51 Å.", "HSE06 often makes so wide a gap too narrow, by a few tenths of an eV or, in the widest, by over 2 eV, so levels may lie further from one edge or both than is given, and one just inside the true gap may be missed."], "on_the_method": {"known_error": "This sort of defect wasn't checked systematically, but donors' levels deeper than 0.1 eV were 0.3 eV from measured ones on average, and anion vacancies' 0.5 eV."}}, "run_times": {"this_property": ["Our DFT code, r²SCAN single point (24 atoms, 24 k-points): 25 s on 4 vCPUs (Intel Xeon).", "Our DFT code, HSE06 single point with band energies (24 atoms, 3×3×3 k-mesh, bands at 3 k-points): 4.9 min on 16 vCPUs (Intel Xeon).", "Our DFT code, r²SCAN single point with band energies (24 atoms, 54 k-points, bands at 4 k-points): 47 s on 4 vCPUs (Intel Xeon).", "Our DFT code, r²SCAN DFPT Γ-point phonons, permittivity and Born charges with their ground state (24 atoms, 24 k-points, 32-point k-mesh for the field's response in a reduced basis): 9.6 min on 16 vCPUs (AMD EPYC).", "pydefect, finite-size charge corrections, 15 runs: 1 to 3 s each on 4 vCPUs (AMD EPYC), summing to 34 s.", "Its runs, timed or not, include those on the perfect crystal, and the semilocal search for the defect's structures."]}}